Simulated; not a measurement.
{"formula": "LaMg2Cu2", "space_group": "I4/mmm", "property": "electric field gradients and quadrupole couplings", "method": {"name": "r²SCAN", "program": "dft", "known_error": "In our tests on 74 crystals, 83 quadrupole couplings of various elements lay typically 10% from the measured ones, and within 25% four times in five, though small ones can be far off."}, "notes": ["The gradients are for atoms at rest. Vzz is the tensor's principal value of largest size. A coupling is the size of eQVzz/h, for the isotope's tabulated quadrupole moment Q (Stone, IAEA, INDC(NDS)-0833, 2021)."], "caution": "Some of these results are doubtful; see the notes after them.", "structure": {"cell": {"a": 4.147, "c": 12.248}, "sites": [["La", "2a", 0, 0, 0], ["Mg", "4d", 0, 0.5, 0.25], ["Cu", "4e", 0, 0, 0.3987]], "relaxed_in": "r²SCAN", "starting_structure": "a calculated one from the Alexandria database"}, "values": {"sites": {"La": {"Vzz_1e21_V_per_m2": 2.95, "asymmetry": 0.0, "isotope": "139La", "quadrupole_coupling_size_MHz": 14.7, "highest_NQR_line_MHz": 3.15}, "Mg": {"Vzz_1e21_V_per_m2": -0.86, "asymmetry": 0.0, "isotope": "25Mg", "quadrupole_coupling_size_MHz": 4.12, "highest_NQR_line_MHz": 1.24}, "Cu": {"Vzz_1e21_V_per_m2": -4.29, "asymmetry": 0.0, "Vzz_axis": "along c (towards a neighbouring Cu)", "isotope": "63Cu", "quadrupole_coupling_size_MHz": 22.8, "highest_NQR_line_MHz": 11.4}}}, "ground_state": {"method": "r²SCAN", "program": "dft", "energy_above_hull_meV_per_atom": 35, "magnetic_order": "none"}, "notes_on_the_results": {"notes": ["By Löwdin's projections, Cu's d orbitals hold 9.78 electrons, and dxy + dx²−y² − (dxz + dyz)/2 − dz² is −0.01, with z along the axis of Vzz. These counts move charge from anions to cations, so they compare only between sites with like neighbours, and to about 0.03 electron. A positive imbalance makes Vzz more positive, but uneven p orbitals, which aren't counted, often outweigh it.", "At La and Mg, a coarser mesh of k-points may change the gradient by up to a quarter, or by 0.04 × 10²¹ V/m² where it is small.", "The remaining notes are on the crystal's structure and ground state.", "Another structure of this formula, one from Alexandria in space group C2/m, lies 23 meV per atom below the crystal."]}, "run_times": {"this_property": ["r²SCAN single point with electric field gradients, 2 runs (5 atoms): 19 s (1,944 k-points) and 32 s (4,000 k-points) on 4 vCPUs.", "r²SCAN single point (5 atoms, 800 k-points): 11 s on 4 vCPUs (AMD EPYC).", "Together these used 4.1 vCPU-minutes."]}}